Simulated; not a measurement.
{"material": "amorphous SiO₂/largely crystalline HfO₂ with an oxide layer of 75% Sc and 25% Y", "family": "dipole layers between amorphous silica and largely crystalline hafnia", "design": {"dopant": "Y", "codopant": "Sc", "share": 75}, "added_cations_1e14_per_cm2": {"Sc": 5.44, "Y": 1.81}, "method": "Learned potentials made this structure. NEP89 quenched the two films, and PET-MAD relaxed them, and then, with every mass set to 25 u, melted the middle of the stack at 5000 K, held it at 3200 K for 4.5 ps, cooled it to 1400 K in 9 ps and then to 100 K, and relaxed it. r²SCAN at 500 eV (PAW, Γ point, dipole correction) then relaxed it for up to 12 steps, towards 0.12 eV/Å. Atoms tagged 0 stayed where the potentials put them, and those tagged 2 moved as one body. The undoped stacks' and crystalline oxides' values were calculated beforehand in the DFT code, with the same PAW files. A threshold shift is the vacuum step of a blank, which is the same stack with a layer of HfO₂, less this stack's.", "check_against_measurements": "This method missed its check: for six elements, differences between mean shifts were 0.32 V off, where 0.25 was allowed and predicting no change gives 0.44. That supports a large change's direction, and not its size. The other quantities are unchecked. Measured with Sc alone, in other stacks: −0.05 V for a whole film of its oxide, with fixed charge taken out (Adachi et al., ECS Transactions 11(4), 157, 2007). Measured with Y alone, in other stacks: −0.14 V for 0.1 nm of its oxide, and −0.22 V for 0.7 nm (Zheng et al., IEEE Transactions on Electron Devices, 2022).", "limits": "There is no silicon channel, gate metal or fixed charge, and the layer was put at the interface by hand. The potentials have no explicit long-range electrostatics. PET-MAD's energies favour large dipoles more than r²SCAN's do, so it probably exaggerates differences between layers. The slab's free faces can set its gap. The melt's height is fixed by an assumed volume for each oxide, which the added thickness mostly repeats.", "note": "This is one small glass. Its step scatters from glass to glass by 0.6 to 1.2 V, depending on the layer, so only the mean of many is a prediction. A state's shares are as the DFT code divides it among the atoms, and another division would give other shares.", "zero_of_the_shifts": "The blank only adds HfO₂ to HfO₂, which should shift nothing, yet its vacuum step lies 0.26 ± 0.05 V from that of the stack with no layer, for an unknown cause. So the zero of these shifts is unsure by about that much, and those from the blank were mostly more negative than the measured ones. This layer's mean shift is negative from the blank and positive from the stack with no layer, so the calculation doesn't show which way it moves a threshold.", "threshold_shift_of_all_cells_V": {"mean": -0.136, "standard_error": 0.066, "cells": 128, "mean_from_the_stack_with_no_layer": 0.129}, "r2SCAN": {"vacuum_step_hafnia_less_silica_eV": -2.627, "slab_gap_eV": 3.569, "highest_filled_state_shares": {"Si": 0.03, "O": 0.94, "Hf": 0.0, "Y": 0.0, "Sc": 0.03}, "lowest_empty_state_shares": {"Si": 0.0, "O": 0.4, "Hf": 0.6, "Y": 0.0, "Sc": 0.0}, "threshold_shift_V": 0.848, "largest_force_left_eV_per_angstrom": 0.083, "dopants": {"Sc": {"effective_coordination_number": 4.73, "oxygen_bond_angstrom": 2.068, "share_of_its_oxygens_on_Si": 0.62, "share_of_its_oxygens_on_Hf": 0.33}, "Y": {"effective_coordination_number": 6.23, "oxygen_bond_angstrom": 2.298, "share_of_its_oxygens_on_Si": 0.46, "share_of_its_oxygens_on_Hf": 0.62}}, "Si_O_Si_bridges": 40, "oxygens_on_one_Si": 16, "O_O_bonds": 0}, "structure_from_the_learned_potentials": {"cell_angstrom": [10.5, 10.5, 29.0], "elements": "Si O O Si O O O O O O O O O O Si O O O O Si O Si O Si O O O Si O O Si O Si Si O O O O O Si O O Si Si Si Si Si O O O O O O Si Si O O O Si Si Si Si O O O O O O Si Si O O O O O Hf O O Hf Hf O O O Hf Hf O Hf O Hf O O Hf O O O O O O O O O O Hf Hf O Hf O Hf Hf Hf O O Hf O O O O O O O O Hf O O O O O O Hf O O Hf O Hf Hf O Hf O Hf Hf Hf O O O O Y O O Sc O O O Sc Sc O Sc Sc O O Sc O Y O O", "tags": "01100000110010110111111101010010011001101110101111100110110000110000011012222112121222122211122222122121112111112111221112112121122211112221212211111111111111111111", "positions_angstrom": [[5.218, 5.362, 8.196], [2.422, 6.19, 11.008], [7.976, 5.474, 9.99], [4.324, 3.213, 6.307], [1.137, 1.319, 6.123], [6.629, 0.207, 6.325], [0.399, 10.289, 8.277], [4.559, 6.758, 7.637], [2.736, 3.624, 10.331], [3.654, 9.312, 13.465], [2.836, 3.386, 5.665], [2.194, 7.564, 6.853], [0.989, 8.24, 10.018], [7.838, 1.337, 8.443], [2.073, 2.396, 9.517], [0.024, 5.767, 10.104], [4.456, 1.588, 6.436], [9.076, 9.296, 9.979], [8.452, 9.277, 12.611], [0.809, 1.364, 12.038], [5.409, 5.335, 9.789], [3.938, 10.282, 9.484], [2.93, 1.034, 9.318], [7.018, 5.07, 13.618], [0.028, 6.51, 5.705], [2.308, 0.944, 12.542], [10.154, 7.907, 7.858], [0.932, 6.87, 10.926], [5.563, 3.87, 5.431], [4.366, 4.037, 7.73], [1.974, 4.721, 15.974], [4.326, 9.26, 6.484], [7.028, 4.199, 6.133], [9.37, 4.953, 9.341], [4.667, 1.302, 13.53], [3.38, 8.829, 8.849], [7.637, 2.713, 6.341], [4.278, 10.285, 11.104], [1.834, 1.973, 17.771], [1.472, 2.885, 6.402], [3.659, 4.341, 12.666], [0.048, 10.389, 11.926], [3.789, 0.247, 12.619], [0.607, 7.782, 6.535], [2.499, 4.654, 11.595], [0.201, 0.11, 6.656], [8.992, 10.144, 11.367], [5.938, 4.367, 14.662], [9.455, 7.95, 14.953], [6.542, 4.748, 12.112], [3.949, 8.237, 15.963], [1.792, 2.91, 7.993], [9.182, 0.542, 6.344], [6.687, 4.655, 10.536], [8.124, 2.195, 9.778], [9.522, 5.233, 7.754], [6.808, 3.076, 10.144], [0.859, 1.926, 10.52], [10.381, 8.952, 9.09], [7.81, 1.194, 6.841], [5.103, 0.162, 6.877], [3.623, 8.076, 7.424], [9.304, 3.313, 9.536], [8.403, 1.114, 10.981], [5.194, 0.178, 8.485], [0.514, 9.245, 5.82], [6.644, 5.122, 7.428], [0.252, 3.848, 5.928], [9.777, 5.136, 6.167], [2.98, 9.099, 14.966], [1.077, 4.501, 12.356], [8.309, 4.967, 5.445], [7.141, 4.534, 19.838], [5.419, 8.375, 21.744], [5.42, 5.656, 21.56], [1.922, 6.91, 23.142], [1.921, 5.656, 21.56], [4.234, 2.502, 16.261], [8.789, 5.83, 19.367], [5.417, 1.655, 23.133], [7.18, 9.936, 19.849], [3.667, 0.362, 23.498], [10.417, 0.101, 15.051], [7.168, 9.492, 22.03], [0.169, 4.247, 22.047], [1.916, 3.13, 21.751], [3.478, 8.382, 18.121], [7.165, 2.802, 23.567], [8.916, 1.655, 23.136], [8.918, 3.133, 21.755], [8.542, 4.65, 13.876], [3.754, 3.009, 18.112], [9.211, 7.319, 18.057], [7.168, 8.056, 23.564], [1.912, 0.406, 21.546], [8.922, 5.661, 21.566], [8.915, 0.408, 21.547], [1.92, 8.377, 21.743], [0.19, 4.778, 19.746], [0.166, 2.801, 23.569], [5.417, 0.404, 21.546], [0.624, 5.553, 15.672], [3.668, 4.245, 22.04], [1.854, 0.468, 19.346], [1.539, 8.374, 14.972], [5.44, 5.884, 19.425], [3.67, 8.058, 23.562], [2.085, 5.726, 19.375], [7.144, 3.338, 17.772], [10.436, 3.081, 18.243], [7.047, 7.772, 16.203], [7.159, 7.074, 19.584], [5.419, 6.908, 23.142], [3.677, 4.427, 19.766], [3.625, 6.966, 19.71], [10.05, 2.237, 16.489], [7.165, 0.36, 23.503], [3.672, 5.613, 23.515], [1.809, 7.09, 17.922], [5.708, 2.21, 18.642], [3.69, 9.626, 19.86], [3.669, 9.493, 22.026], [8.87, 4.527, 17.813], [2.02, 4.422, 17.65], [7.17, 5.613, 23.52], [0.364, 7.368, 12.344], [8.92, 8.379, 21.752], [0.157, 9.706, 19.918], [5.298, 0.439, 19.459], [5.419, 3.129, 21.748], [0.177, 5.614, 23.523], [1.915, 1.655, 23.134], [3.426, 5.236, 15.539], [8.718, 0.677, 15.937], [7.222, 8.424, 17.998], [5.493, 4.688, 17.708], [0.17, 9.495, 22.028], [0.164, 0.36, 23.503], [8.922, 6.912, 23.148], [9.067, 0.369, 19.486], [7.168, 4.247, 22.045], [7.229, 10.233, 14.986], [3.666, 2.802, 23.564], [0.173, 8.058, 23.562], [0.215, 1.718, 19.671], [5.343, 6.342, 15.847], [7.186, 2.063, 16.251], [8.608, 10.059, 17.613], [1.371, 1.365, 15.757], [3.56, 1.611, 19.558], [6.631, 6.646, 13.913], [0.038, 2.186, 13.169], [7.644, 8.338, 14.306], [10.457, 4.072, 13.82], [8.524, 2.174, 18.751], [0.18, 7.395, 16.423], [0.072, 8.857, 13.564], [1.784, 3.331, 15.107], [2.992, 0.144, 15.494], [4.142, 3.48, 14.291], [5.314, 7.304, 17.96], [5.32, 0.682, 15.665], [5.433, 9.911, 17.74], [2.058, 9.754, 17.825]]}, "structure_after_r2SCAN": {"cell_angstrom": [10.5, 10.5, 29.0], "elements": "Si O O Si O O O O O O O O O O Si O O O O Si O Si O Si O O O Si O O Si O Si Si O O O O O Si O O Si Si Si Si Si O O O O O O Si Si O O O Si Si Si Si O O O O O O Si Si O O O O O Hf O O Hf Hf O O O Hf Hf O Hf O Hf O O Hf O O O O O O O O O O Hf Hf O Hf O Hf Hf Hf O O Hf O O O O O O O O Hf O O O O O O Hf O O Hf O Hf Hf O Hf O Hf Hf Hf O O O O Y O O Sc O O O Sc Sc O Sc Sc O O Sc O Y O O", "tags": "01100000110010110111111101010010011001101110101111100110110000110000011012222112121222122211122222122121112111112111221112112121122211112221212211111111111111111111", "positions_angstrom": [[5.218, 5.362, 8.196], [2.471, 6.187, 10.886], [7.986, 5.467, 10.01], [4.324, 3.213, 6.307], [1.137, 1.319, 6.123], [6.629, 0.207, 6.325], [0.399, 10.289, 8.277], [4.559, 6.758, 7.637], [2.859, 3.593, 10.263], [3.82, 9.299, 13.381], [2.836, 3.386, 5.665], [2.194, 7.564, 6.853], [0.982, 8.256, 10.032], [7.838, 1.337, 8.443], [2.113, 2.393, 9.488], [0.056, 5.743, 10.04], [4.456, 1.588, 6.436], [9.038, 9.327, 9.898], [8.473, 9.245, 12.475], [0.86, 1.331, 11.977], [5.405, 5.364, 9.791], [3.941, 10.271, 9.445], [2.908, 0.999, 9.314], [7.087, 5.007, 13.5], [0.028, 6.51, 5.705], [2.325, 0.802, 12.467], [10.154, 7.907, 7.858], [0.967, 6.827, 10.851], [5.563, 3.87, 5.431], [4.366, 4.037, 7.73], [2.05, 4.718, 15.723], [4.326, 9.26, 6.484], [7.028, 4.199, 6.133], [9.366, 4.945, 9.329], [4.695, 1.343, 13.35], [3.38, 8.829, 8.849], [7.637, 2.713, 6.341], [4.357, 10.262, 11.032], [1.793, 1.878, 17.417], [1.472, 2.885, 6.402], [3.764, 4.407, 12.546], [0.032, 10.409, 11.804], [3.851, 0.219, 12.511], [0.607, 7.782, 6.535], [2.592, 4.66, 11.48], [0.201, 0.11, 6.656], [8.966, 10.18, 11.271], [6.068, 4.328, 14.614], [9.463, 7.882, 14.766], [6.552, 4.551, 12.06], [3.946, 8.21, 15.792], [1.792, 2.91, 7.993], [9.182, 0.542, 6.344], [6.677, 4.632, 10.481], [8.102, 2.217, 9.745], [9.522, 5.233, 7.754], [6.762, 3.083, 10.007], [0.893, 1.989, 10.514], [10.381, 8.952, 9.09], [7.81, 1.194, 6.841], [5.103, 0.162, 6.877], [3.623, 8.076, 7.424], [9.301, 3.312, 9.55], [8.367, 1.16, 10.98], [5.194, 0.178, 8.485], [0.514, 9.245, 5.82], [6.644, 5.122, 7.428], [0.252, 3.848, 5.928], [9.777, 5.136, 6.167], [2.987, 9.085, 14.805], [1.166, 4.442, 12.211], [8.309, 4.967, 5.445], [7.148, 4.416, 19.534], [5.415, 8.258, 21.426], [5.416, 5.539, 21.242], [1.918, 6.793, 22.823], [1.918, 5.54, 21.242], [4.32, 2.453, 16.016], [8.793, 5.703, 19.052], [5.413, 1.538, 22.815], [7.183, 9.83, 19.553], [3.663, 0.245, 23.18], [10.386, -0.008, 14.805], [7.164, 9.376, 21.712], [0.166, 4.131, 21.729], [1.912, 3.013, 21.433], [3.45, 8.256, 17.882], [7.162, 2.685, 23.249], [8.912, 1.538, 22.817], [8.915, 3.016, 21.436], [8.626, 4.65, 13.715], [3.724, 2.908, 17.819], [9.226, 7.228, 17.797], [7.164, 7.94, 23.245], [1.908, 0.289, 21.228], [8.919, 5.544, 21.248], [8.912, 0.291, 21.228], [1.917, 8.26, 21.425], [0.18, 4.638, 19.43], [0.163, 2.684, 23.251], [5.413, 0.287, 21.227], [0.673, 5.508, 15.43], [3.665, 4.128, 21.722], [1.83, 0.374, 18.996], [1.567, 8.335, 14.749], [5.45, 5.794, 19.138], [3.667, 7.941, 23.244], [2.084, 5.596, 19.09], [7.095, 3.27, 17.429], [10.413, 2.982, 17.882], [7.056, 7.73, 15.967], [7.183, 6.953, 19.316], [5.416, 6.792, 22.824], [3.67, 4.297, 19.49], [3.619, 6.831, 19.44], [10.03, 2.237, 16.084], [7.162, 0.243, 23.184], [3.668, 5.496, 23.196], [1.795, 6.969, 17.666], [5.716, 2.156, 18.395], [3.709, 9.519, 19.556], [3.666, 9.376, 21.708], [8.838, 4.442, 17.473], [2.071, 4.341, 17.369], [7.166, 5.497, 23.202], [0.395, 7.243, 12.287], [8.916, 8.262, 21.434], [0.142, 9.612, 19.61], [5.305, 0.359, 19.14], [5.416, 3.012, 21.43], [0.173, 5.497, 23.205], [1.912, 1.538, 22.816], [3.489, 5.262, 15.327], [8.698, 0.602, 15.673], [7.25, 8.345, 17.766], [5.483, 4.647, 17.432], [0.167, 9.378, 21.71], [0.16, 0.243, 23.185], [8.918, 6.795, 22.83], [9.067, 0.296, 19.176], [7.165, 4.13, 21.727], [7.231, 10.153, 14.737], [3.663, 2.686, 23.245], [0.17, 7.941, 23.244], [0.198, 1.623, 19.333], [5.375, 6.323, 15.624], [7.154, 1.955, 15.962], [8.641, 9.962, 17.332], [1.293, 1.382, 15.259], [3.543, 1.48, 19.215], [6.645, 6.577, 13.685], [0.223, 2.121, 13.224], [7.659, 8.254, 14.082], [10.542, 4.108, 13.687], [8.532, 2.077, 18.364], [0.208, 7.365, 16.206], [0.07, 8.808, 13.387], [1.913, 3.348, 14.846], [2.939, 0.136, 15.297], [4.258, 3.449, 14.108], [5.336, 7.272, 17.743], [5.336, 0.579, 15.417], [5.502, 9.872, 17.438], [2.017, 9.594, 17.552]]}, "run_times": ["melt and quench of 2 cells with the learned potential PET-MAD, 64 runs (164 atoms): 3,015 to 5,520 s each on 4 vCPUs (AMD EPYC, Intel Xeon).", "r²SCAN relaxation, 128 runs (164 atoms): 101 to 997 s each on 16 vCPUs (AMD EPYC, Intel Xeon).", "HSE06 single point, 4 runs (164 atoms): 421 to 898 s each on 16 vCPUs (AMD EPYC, Intel Xeon)."]}